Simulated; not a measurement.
{"formula": "CuO", "space_group": "P4_2/mmc", "property": "relaxed structure and ground state", "method": {"name": "RPBE", "program": "dft", "in_general": "The crystal is relaxed with density functional theory in a plane-wave PAW code, using RPBE, a GGA functional, with spin. DFT starts from a learned potential's guess (PET-MAD or PET-OMat) where that lies near the starting structure, and from the starting structure too where the guess goes far. A few collinear magnetic orders are tried wherever a moment survives, and the relaxation keeps the starting symmetry unless such an order lowers it. All this is at 0 K, for perfectly ordered crystals, without zero-point energy, spin–orbit coupling, a Hubbard U or long-range dispersion forces.", "caveats": ["The ground state's runs didn't search the filling of the open d or f shell, so a state of lower energy, perhaps with a gap, may have been missed."]}, "values": {"volume_Å3_per_atom": 11.61, "density_g_per_cm3": 5.69, "formation_energy_eV_per_atom": -0.459, "band_gap_eV": 0.0, "magnetic_order": "antiferromagnetic", "net_spin_moment_μB_per_formula_unit": 0.0, "largest_atomic_spin_moment_μB": 0.14}, "structure": {"cell": {"a": 2.99, "c": 5.196}, "sites": [["Cu", "2c", 0, 0.5, 0], ["O", "2e", 0, 0, 0.25]], "relaxed_in": "RPBE", "starting_structure": "a measured one from the Crystallography Open Database", "before_relaxation": {"space_group": "C2/c", "cell": {"a": 4.684, "b": 3.423, "c": 5.129, "beta": 99.54}, "sites": [["Cu", "4c", 0.25, 0.25, 0], ["O", "4e", 0, 0.0816, 0.25]]}}, "measured": ["The calculation began from the structure of COD 7212242 (Volanti et al., CrystEngComm, 2010, doi:10.1039/b922978g)."], "notes_on_the_results": {"notes": ["Relaxed CuO: space group P4_2/mmc, 4 atoms in the primitive cell, 11.61 Å³ per atom, 5.69 g/cm³", "The crystal began in space group C2/c with 4 atoms in the primitive cell, and ended within 0.03 Å of this higher symmetry.", "Neighbours: Cu has 4 O at 1.98 Å [CuO₄ square, angles 82 to 98°]. O has 4 Cu at 1.98 Å. The shortest Cu–Cu distance is 2.99 Å.", "DFT ends in this structure both from the starting structure and from a learned potential's guess.", "Formation energy: −0.459 eV per atom, from fcc Cu (space group Fm-3m) and O₂ molecules.", "Magnetism: undecided, since the lowest states are too close to rank with confidence. The results here are for one of them, which is antiferromagnetic, with no net moment. Spins are opposed in all of the Cu–Cu pairs at 2.99 Å and in half at 3.35 Å. The spins form (111) layers 1.0 Å apart, two up and two down. The moments within atomic spheres, whose radii are about 0.4 of each atom's shortest bond and so grow with it, are Cu ±0.14 μB.", "This is the lowest state found from seven collinear starts. On the structure relaxed from parallel spins, rougher runs with fewer k-points give the states these energies in meV per Cu, by the share of other Cu–Cu pairs that are opposed: this order (all at 2.99 Å), −2.1; no moments, 0. With each relaxed and with the full k-points, this state lies 0.3 meV per Cu below the state without moments.", "Band gap (RPBE): none, so it is a metal. The density of states at the Fermi level, averaged over about 0.1 eV, is 0.52 per eV per atom."]}, "run_times": {"this_calculation": ["RPBE single point, 12 runs: from 4 s (4 atoms, 243 k-points, spin-polarised) to 10 s (8 atoms, 250 k-points, spin-polarised, light settings) on 4 vCPUs (AMD EPYC), summing to 64 s.", "RPBE relaxation, 6 runs (4 atoms): from 5 s (300 k-points, 2 steps) to 15 s (4,356 k-points, 4 steps) on 4 vCPUs (AMD EPYC), summing to 59 s.", "RPBE relaxation, 2 runs (8 atoms, spin-polarised): 16 s (400 k-points, 7 steps) and 35 s (2,304 k-points, 5 steps) on 16 vCPUs (AMD EPYC).", "RPBE single point with band energies (8 atoms, 2,304 k-points, bands at 210 k-points, spin-polarised): 43 s on 16 vCPUs (Intel Xeon).", "Together these used 33 vCPU-minutes."]}}